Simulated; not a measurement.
{"series": "Core levels after adsorption of compounds of Hf on Mo(110), with half a layer of O in threefold hollows (2×1)", "what_changes": "the ligands", "about": "These values are gathered from the members' own records, and the series may have further members that aren't given here. A pair of members is compared in the methods that have both. The methods disagree on it if two put it in opposite orders, each by more than any stated margin, and it's otherwise too close to tell if one is within that margin. Signs are counted likewise. A percentage is null where the mean size is within the margin. Agreement between methods doesn't show that they're right.", "quantities": [{"quantity": "Hf 4f7/2 binding energy from the Fermi level, in eV", "methods_and_checks": ["Plane-wave PAW DFT in VASP 6.6.1, as the difference of total energies with and without a core hole, corrected on a surface for the hole's periodic images. Each functional takes the same structure, which r²SCAN+rVV10 in our DFT code relaxed, mostly from a learned potential's proposal. Each element's binding energies are tied to one measured line, so the functionals' agreement on their size shows little, and it's their changes between members that test them. The runs have a frozen core, and on our test molecules r²SCAN's 2p shifts of Al, Si, P and S were on average 6 to 7% larger than all-electron PySCF's, by up to 0.6 eV, and some metals' were off by as large a share or more. A small shift whose initial- and final-state parts nearly cancel can be off by a larger one. A member with unlike atoms of an element gives the sort that its note names. Unless the quantity names an element, that atom can be of another element from one member to the next, as the one that binds comes first. Outside metals each face has its own zero, its vacuum level, so a change of binding energy between faces includes that of their potentials, and spectra wouldn't show it as it stands. Members can differ in their site and coverage, and their own records have the known errors."], "members": [{"member": "HfF4", "note": "4f7/2 of Hf in HfF4, bonded to 4 F, and to 2 O of the surface; its sort is unchecked against measurements", "r²SCAN": 17.1, "RPBE": 16.87, "PBEsol": 16.71}, {"member": "HfCl4", "note": "4f7/2 of Hf in HfCl4, bonded to 4 Cl, and to 2 O of the surface; its sort is unchecked against measurements", "r²SCAN": 16.76, "RPBE": 16.51, "PBEsol": 16.36}, {"member": "HfBr4", "note": "4f7/2 of Hf in HfBr4, bonded to 4 Br, and to 2 O of the surface; its own record has a doubt; its sort is unchecked against measurements", "r²SCAN": 16.34, "RPBE": 16.14, "PBEsol": 16.05}, {"member": "HfI4", "note": "4f7/2 of Hf in HfI4, bonded to 4 I, and to 2 O of the surface; its sort is unchecked against measurements", "r²SCAN": 16.13, "RPBE": 15.95, "PBEsol": 15.87}, {"member": "Hf(OMe)4", "note": "4f7/2 of Hf in Hf(OMe)4, bonded to 4 O, and to 2 O of the surface; its sort is unchecked against measurements", "r²SCAN": 16.26, "RPBE": 16.09, "PBEsol": 15.91}, {"member": "HfCp2Cl2", "note": "4f7/2 of Hf in HfCp2Cl2, bonded to 10 C and 2 Cl, and to O of the surface; its sort is unchecked against measurements", "r²SCAN": 16.86, "RPBE": 16.66, "PBEsol": 16.52}, {"member": "HfCp2Me2", "note": "4f7/2 of Hf in HfCp2Me2, bonded to 12 C; its sort is unchecked against measurements", "r²SCAN": 15.92, "RPBE": 15.76, "PBEsol": 15.63}, {"member": "Hf(NMe2)4", "note": "4f7/2 of Hf in Hf(NMe2)4, bonded to 4 N, and to 2 O of the surface; its own record has a doubt; its sort is unchecked against measurements", "r²SCAN": 15.92, "RPBE": 15.76, "PBEsol": 15.58}, {"member": "HfCp(NMe2)3", "note": "4f7/2 of Hf in HfCp(NMe2)3, bonded to 3 N and 5 C, and to 2 O of the surface; its sort is unchecked against measurements", "r²SCAN": 16.37, "RPBE": 16.21, "PBEsol": 16.05}, {"member": "Hf(NEtMe)4", "note": "4f7/2 of Hf in Hf(NEtMe)4, bonded to 4 N, and to 2 O of the surface; its sort is unchecked against measurements", "r²SCAN": 15.66, "RPBE": 15.52, "PBEsol": 15.35}], "agreement": {"margin": 0.1, "all methods": {"on_each_member's_sign": {"agree": 10, "disagree": 0}, "on_each_pair's_order": {"agree": 40, "disagree": 0, "too_close_to_tell": 5}}, "RPBE against r²SCAN": {"on_each_member's_sign": {"agree": 10, "disagree": 0}, "on_each_pair's_order": {"agree": 41, "disagree": 0, "too_close_to_tell": 4}, "mean_difference": -0.185, "mean_absolute_difference_as_percent_of_the_mean_size": 1.1, "mean_absolute_difference_in_changes_between_members_as_percent_of_their_mean_size": 7.4}, "PBEsol against r²SCAN": {"on_each_member's_sign": {"agree": 10, "disagree": 0}, "on_each_pair's_order": {"agree": 40, "disagree": 0, "too_close_to_tell": 5}, "mean_difference": -0.329, "mean_absolute_difference_as_percent_of_the_mean_size": 2.0, "mean_absolute_difference_in_changes_between_members_as_percent_of_their_mean_size": 9.7}}}, {"quantity": "shift of the named atom's line from the free molecule's, in eV", "methods_and_checks": ["Plane-wave PAW DFT in VASP 6.6.1, as the difference of total energies with and without a core hole, corrected on a surface for the hole's periodic images. Each functional takes the same structure, which r²SCAN+rVV10 in our DFT code relaxed, mostly from a learned potential's proposal. Each element's binding energies are tied to one measured line, so the functionals' agreement on their size shows little, and it's their changes between members that test them. The runs have a frozen core, and on our test molecules r²SCAN's 2p shifts of Al, Si, P and S were on average 6 to 7% larger than all-electron PySCF's, by up to 0.6 eV, and some metals' were off by as large a share or more. A small shift whose initial- and final-state parts nearly cancel can be off by a larger one. A member with unlike atoms of an element gives the sort that its note names. Unless the quantity names an element, that atom can be of another element from one member to the next, as the one that binds comes first. Outside metals each face has its own zero, its vacuum level, so a change of binding energy between faces includes that of their potentials, and spectra wouldn't show it as it stands. Members can differ in their site and coverage, and their own records have the known errors."], "members": [{"member": "HfF4", "note": "4f7/2 of Hf in HfF4, bonded to 4 F, and to 2 O of the surface; counted from free HfF4's Hf bonded to 4 F; its sort is unchecked against measurements", "r²SCAN": -3.01, "RPBE": -3.03, "PBEsol": -2.99}, {"member": "HfCl4", "note": "4f7/2 of Hf in HfCl4, bonded to 4 Cl, and to 2 O of the surface; counted from free HfCl4's Hf bonded to 4 Cl; its sort is unchecked against measurements", "r²SCAN": -2.42, "RPBE": -2.5, "PBEsol": -2.37}, {"member": "HfBr4", "note": "4f7/2 of Hf in HfBr4, bonded to 4 Br, and to 2 O of the surface; counted from free HfBr4's Hf bonded to 4 Br; its own record has a doubt; its sort is unchecked against measurements", "r²SCAN": -2.45, "RPBE": -2.43, "PBEsol": -2.29}, {"member": "HfI4", "note": "4f7/2 of Hf in HfI4, bonded to 4 I, and to 2 O of the surface; counted from free HfI4's Hf bonded to 4 I; its sort is unchecked against measurements", "r²SCAN": -2.07, "RPBE": -2.07, "PBEsol": -1.93}, {"member": "Hf(OMe)4", "note": "4f7/2 of Hf in Hf(OMe)4, bonded to 4 O, and to 2 O of the surface; counted from free Hf(OMe)4's Hf bonded to 4 O; its sort is unchecked against measurements", "r²SCAN": -0.17, "RPBE": -0.26, "PBEsol": -0.13}, {"member": "HfCp2Cl2", "note": "4f7/2 of Hf in HfCp2Cl2, bonded to 10 C and 2 Cl, and to O of the surface; counted from free HfCp2Cl2's Hf bonded to 2 Cl and 10 C; its sort is unchecked against measurements", "r²SCAN": -0.26, "RPBE": -0.38, "PBEsol": -0.27}, {"member": "HfCp2Me2", "note": "4f7/2 of Hf in HfCp2Me2, bonded to 12 C; counted from free HfCp2Me2's Hf bonded to 12 C; its sort is unchecked against measurements", "r²SCAN": 0.05, "RPBE": -0.12, "PBEsol": 0.0}, {"member": "Hf(NMe2)4", "note": "4f7/2 of Hf in Hf(NMe2)4, bonded to 4 N, and to 2 O of the surface; counted from free Hf(NMe2)4's Hf bonded to 4 N; its own record has a doubt; its sort is unchecked against measurements", "r²SCAN": 0.82, "RPBE": 0.65, "PBEsol": 0.81}, {"member": "HfCp(NMe2)3", "note": "4f7/2 of Hf in HfCp(NMe2)3, bonded to 3 N and 5 C, and to 2 O of the surface; counted from free HfCp(NMe2)3's Hf bonded to 3 N and 5 C; its sort is unchecked against measurements", "r²SCAN": 1.02, "RPBE": 0.88, "PBEsol": 1.04}, {"member": "Hf(NEtMe)4", "note": "4f7/2 of Hf in Hf(NEtMe)4, bonded to 4 N, and to 2 O of the surface; counted from free Hf(NEtMe)4's Hf bonded to 4 N; its sort is unchecked against measurements", "r²SCAN": 0.62, "RPBE": 0.48, "PBEsol": 0.64}], "agreement": {"margin": 0.1, "all methods": {"on_each_member's_sign": {"agree": 9, "disagree": 0, "too_close_to_tell": 1}, "on_each_pair's_order": {"agree": 43, "disagree": 0, "too_close_to_tell": 2}}, "RPBE against r²SCAN": {"on_each_member's_sign": {"agree": 9, "disagree": 0, "too_close_to_tell": 1}, "on_each_pair's_order": {"agree": 43, "disagree": 0, "too_close_to_tell": 2}, "mean_difference": -0.091, "mean_absolute_difference_as_percent_of_the_mean_size": 7.4, "mean_absolute_difference_in_changes_between_members_as_percent_of_their_mean_size": 4.6}, "PBEsol against r²SCAN": {"on_each_member's_sign": {"agree": 9, "disagree": 0, "too_close_to_tell": 1}, "on_each_pair's_order": {"agree": 43, "disagree": 0, "too_close_to_tell": 2}, "mean_difference": 0.038, "mean_absolute_difference_as_percent_of_the_mean_size": 4.0, "mean_absolute_difference_in_changes_between_members_as_percent_of_their_mean_size": 4.1}}}, {"quantity": "shift from the substrate's own line, of a surface atom that the species has changed, in eV", "methods_and_checks": ["Plane-wave PAW DFT in VASP 6.6.1, as the difference of total energies with and without a core hole, corrected on a surface for the hole's periodic images. Each functional takes the same structure, which r²SCAN+rVV10 in our DFT code relaxed, mostly from a learned potential's proposal. Each element's binding energies are tied to one measured line, so the functionals' agreement on their size shows little, and it's their changes between members that test them. The runs have a frozen core, and on our test molecules r²SCAN's 2p shifts of Al, Si, P and S were on average 6 to 7% larger than all-electron PySCF's, by up to 0.6 eV, and some metals' were off by as large a share or more. A small shift whose initial- and final-state parts nearly cancel can be off by a larger one. A member with unlike atoms of an element gives the sort that its note names. Unless the quantity names an element, that atom can be of another element from one member to the next, as the one that binds comes first. Outside metals each face has its own zero, its vacuum level, so a change of binding energy between faces includes that of their potentials, and spectra wouldn't show it as it stands. Members can differ in their site and coverage, and their own records have the known errors."], "members": [{"member": "HfF4", "note": "3d5/2 of surface Mo bonded to O and 10 Mo, and to F of the species; its sort is unchecked against measurements", "r²SCAN": 0.24, "RPBE": 0.19, "PBEsol": 0.2}, {"member": "HfCl4", "note": "3d5/2 of surface Mo bonded to O and 10 Mo, and to Cl of the species; its sort is unchecked against measurements", "r²SCAN": 0.1, "RPBE": 0.07, "PBEsol": 0.08}, {"member": "HfBr4", "note": "3d5/2 of surface Mo bonded to O and 10 Mo, and to Br of the species; its own record has a doubt; its sort is unchecked against measurements", "r²SCAN": 0.16, "RPBE": 0.12, "PBEsol": 0.13}, {"member": "HfI4", "note": "3d5/2 of surface Mo bonded to O and 10 Mo, and to I of the species; its sort is unchecked against measurements", "r²SCAN": 0.13, "RPBE": 0.09, "PBEsol": 0.09}, {"member": "Hf(OMe)4", "note": "3d5/2 of surface Mo bonded to O and 10 Mo, and to O of the species; its sort is unchecked against measurements", "r²SCAN": 0.27, "RPBE": 0.22, "PBEsol": 0.22}, {"member": "HfCp2Cl2", "note": "3d5/2 of surface Mo bonded to O and 10 Mo, and to Cl of the species; its sort is unchecked against measurements", "r²SCAN": 0.19, "RPBE": 0.15, "PBEsol": 0.16}, {"member": "HfCp2Me2", "note": "3d5/2 of surface Mo bonded to O and 10 Mo, and to C of the species; its sort is unchecked against measurements", "r²SCAN": 0.23, "RPBE": 0.18, "PBEsol": 0.18}, {"member": "Hf(NMe2)4", "note": "3d5/2 of surface Mo bonded to O and 10 Mo, and to N of the species; its own record has a doubt; its sort is unchecked against measurements", "r²SCAN": 0.2, "RPBE": 0.15, "PBEsol": 0.16}, {"member": "HfCp(NMe2)3", "note": "3d5/2 of surface Mo bonded to O and 10 Mo, and to N of the species; its sort is unchecked against measurements", "r²SCAN": 0.25, "RPBE": 0.19, "PBEsol": 0.19}, {"member": "Hf(NEtMe)4", "note": "3d5/2 of surface Mo bonded to 2 O and 10 Mo, and to N of the species; its sort is unchecked against measurements", "r²SCAN": 0.43, "RPBE": 0.39, "PBEsol": 0.39}], "agreement": {"margin": 0.1, "all methods": {"on_each_member's_sign": {"agree": 8, "disagree": 0, "too_close_to_tell": 2}, "on_each_pair's_order": {"agree": 13, "disagree": 0, "too_close_to_tell": 32}}, "RPBE against r²SCAN": {"on_each_member's_sign": {"agree": 8, "disagree": 0, "too_close_to_tell": 2}, "on_each_pair's_order": {"agree": 14, "disagree": 0, "too_close_to_tell": 31}, "mean_difference": -0.045, "mean_absolute_difference_as_percent_of_the_mean_size": 20.5, "mean_absolute_difference_in_changes_between_members_as_percent_of_their_mean_size": 9.4}, "PBEsol against r²SCAN": {"on_each_member's_sign": {"agree": 8, "disagree": 0, "too_close_to_tell": 2}, "on_each_pair's_order": {"agree": 14, "disagree": 0, "too_close_to_tell": 31}, "mean_difference": -0.04, "mean_absolute_difference_as_percent_of_the_mean_size": 18.2, "mean_absolute_difference_in_changes_between_members_as_percent_of_their_mean_size": 13.1}}}, {"quantity": "Cl 2p3/2 binding energy from the Fermi level, in eV", "methods_and_checks": ["Plane-wave PAW DFT in VASP 6.6.1, as the difference of total energies with and without a core hole, corrected on a surface for the hole's periodic images. Each functional takes the same structure, which r²SCAN+rVV10 in our DFT code relaxed, mostly from a learned potential's proposal. Each element's binding energies are tied to one measured line, so the functionals' agreement on their size shows little, and it's their changes between members that test them. The runs have a frozen core, and on our test molecules r²SCAN's 2p shifts of Al, Si, P and S were on average 6 to 7% larger than all-electron PySCF's, by up to 0.6 eV, and some metals' were off by as large a share or more. A small shift whose initial- and final-state parts nearly cancel can be off by a larger one. A member with unlike atoms of an element gives the sort that its note names. Unless the quantity names an element, that atom can be of another element from one member to the next, as the one that binds comes first. Outside metals each face has its own zero, its vacuum level, so a change of binding energy between faces includes that of their potentials, and spectra wouldn't show it as it stands. Members can differ in their site and coverage, and their own records have the known errors."], "members": [{"member": "HfCl4", "note": "2p3/2 of Cl in HfCl4, bonded to Hf, and to 2 Mo of the surface; its sort is unchecked against measurements", "r²SCAN": 198.94, "RPBE": 198.94, "PBEsol": 198.96}, {"member": "HfCp2Cl2", "note": "2p3/2 of Cl in HfCp2Cl2, bonded to Hf, and to 2 Mo of the surface; its sort is unchecked against measurements", "r²SCAN": 198.97, "RPBE": 198.97, "PBEsol": 199.01}], "agreement": {"margin": 0.1, "all methods": {"on_each_member's_sign": {"agree": 2, "disagree": 0}, "on_each_pair's_order": {"agree": 0, "disagree": 0, "too_close_to_tell": 1}}, "RPBE against r²SCAN": {"on_each_member's_sign": {"agree": 2, "disagree": 0}, "on_each_pair's_order": {"agree": 0, "disagree": 0, "too_close_to_tell": 1}, "mean_difference": 0.0, "mean_absolute_difference_as_percent_of_the_mean_size": 0.0, "mean_absolute_difference_in_changes_between_members_as_percent_of_their_mean_size": null}, "PBEsol against r²SCAN": {"on_each_member's_sign": {"agree": 2, "disagree": 0}, "on_each_pair's_order": {"agree": 0, "disagree": 0, "too_close_to_tell": 1}, "mean_difference": 0.03, "mean_absolute_difference_as_percent_of_the_mean_size": 0.0, "mean_absolute_difference_in_changes_between_members_as_percent_of_their_mean_size": null}}}, {"quantity": "C 1s binding energy from the Fermi level, in eV", "methods_and_checks": ["Plane-wave PAW DFT in VASP 6.6.1, as the difference of total energies with and without a core hole, corrected on a surface for the hole's periodic images. Each functional takes the same structure, which r²SCAN+rVV10 in our DFT code relaxed, mostly from a learned potential's proposal. Each element's binding energies are tied to one measured line, so the functionals' agreement on their size shows little, and it's their changes between members that test them. The runs have a frozen core, and on our test molecules r²SCAN's 2p shifts of Al, Si, P and S were on average 6 to 7% larger than all-electron PySCF's, by up to 0.6 eV, and some metals' were off by as large a share or more. A small shift whose initial- and final-state parts nearly cancel can be off by a larger one. A member with unlike atoms of an element gives the sort that its note names. Unless the quantity names an element, that atom can be of another element from one member to the next, as the one that binds comes first. Outside metals each face has its own zero, its vacuum level, so a change of binding energy between faces includes that of their potentials, and spectra wouldn't show it as it stands. Members can differ in their site and coverage, and their own records have the known errors."], "members": [{"member": "Hf(OMe)4", "note": "1s of C in Hf(OMe)4, bonded to 3 H and O; the mean of 2 at 286.43 and 2 at 285.82 in r²SCAN; its own record has a doubt; its sort is unchecked against measurements. With a hole in every cell the work function is under 2 eV, so the species probably draws too many electrons.", "r²SCAN": 286.12, "RPBE": 286.16, "PBEsol": 286.06}, {"member": "HfCp2Cl2", "note": "1s of C in HfCp2Cl2, bonded to H, 2 C and Hf; its own record has a doubt; its sort is unchecked against measurements. With a hole in every cell the work function is under 2 eV, so the species probably draws too many electrons.", "r²SCAN": 285.22, "RPBE": 285.19, "PBEsol": 285.22}, {"member": "HfCp2Me2", "note": "1s of C in HfCp2Me2, bonded to 3 H and Hf, and to 2 Mo of the surface; its sort is unchecked against measurements", "r²SCAN": 284.52, "RPBE": 284.57, "PBEsol": 284.57}, {"member": "Hf(NMe2)4", "note": "1s of C in Hf(NMe2)4, bonded to 3 H and N; its own record has a doubt; its sort is unchecked against measurements. With a hole in every cell the work function is under 2 eV, so the species probably draws too many electrons.", "r²SCAN": 286.19, "RPBE": 286.16, "PBEsol": 286.12}, {"member": "HfCp(NMe2)3", "note": "1s of C in HfCp(NMe2)3, bonded to 3 H and N; the mean of 1 at 285.11 and 5 at 285.17 in r²SCAN; its own record has a doubt; its sort is unchecked against measurements. With a hole in every cell the work function is under 2 eV, so the species probably draws too many electrons.", "r²SCAN": 285.16, "RPBE": 285.15, "PBEsol": 285.1}, {"member": "Hf(NEtMe)4", "note": "1s of C in Hf(NEtMe)4, bonded to 3 H and N; its sort is unchecked against measurements", "r²SCAN": 284.96, "RPBE": 284.97, "PBEsol": 284.92}], "agreement": {"margin": 0.1, "all methods": {"on_each_member's_sign": {"agree": 6, "disagree": 0}, "on_each_pair's_order": {"agree": 13, "disagree": 0, "too_close_to_tell": 2}}, "RPBE against r²SCAN": {"on_each_member's_sign": {"agree": 6, "disagree": 0}, "on_each_pair's_order": {"agree": 13, "disagree": 0, "too_close_to_tell": 2}, "mean_difference": 0.005, "mean_absolute_difference_as_percent_of_the_mean_size": 0.0, "mean_absolute_difference_in_changes_between_members_as_percent_of_their_mean_size": 5.3}, "PBEsol against r²SCAN": {"on_each_member's_sign": {"agree": 6, "disagree": 0}, "on_each_pair's_order": {"agree": 13, "disagree": 0, "too_close_to_tell": 2}, "mean_difference": -0.03, "mean_absolute_difference_as_percent_of_the_mean_size": 0.0, "mean_absolute_difference_in_changes_between_members_as_percent_of_their_mean_size": 6.7}}}, {"quantity": "N 1s binding energy from the Fermi level, in eV", "methods_and_checks": ["Plane-wave PAW DFT in VASP 6.6.1, as the difference of total energies with and without a core hole, corrected on a surface for the hole's periodic images. Each functional takes the same structure, which r²SCAN+rVV10 in our DFT code relaxed, mostly from a learned potential's proposal. Each element's binding energies are tied to one measured line, so the functionals' agreement on their size shows little, and it's their changes between members that test them. The runs have a frozen core, and on our test molecules r²SCAN's 2p shifts of Al, Si, P and S were on average 6 to 7% larger than all-electron PySCF's, by up to 0.6 eV, and some metals' were off by as large a share or more. A small shift whose initial- and final-state parts nearly cancel can be off by a larger one. A member with unlike atoms of an element gives the sort that its note names. Unless the quantity names an element, that atom can be of another element from one member to the next, as the one that binds comes first. Outside metals each face has its own zero, its vacuum level, so a change of binding energy between faces includes that of their potentials, and spectra wouldn't show it as it stands. Members can differ in their site and coverage, and their own records have the known errors."], "members": [{"member": "Hf(NMe2)4", "note": "1s of N in Hf(NMe2)4, bonded to 2 C and Hf, and to 2 Mo of the surface; its own record has a doubt; its sort is unchecked against measurements", "r²SCAN": 398.41, "RPBE": 398.46, "PBEsol": 398.62}, {"member": "HfCp(NMe2)3", "note": "1s of N in HfCp(NMe2)3, bonded to 2 C and Hf, and to Mo of the surface; its sort is unchecked against measurements", "r²SCAN": 398.12, "RPBE": 398.16, "PBEsol": 398.31}, {"member": "Hf(NEtMe)4", "note": "1s of N in Hf(NEtMe)4, bonded to 2 C and Hf, and to Mo of the surface; its sort is unchecked against measurements", "r²SCAN": 397.64, "RPBE": 397.7, "PBEsol": 397.86}], "agreement": {"margin": 0.1, "all methods": {"on_each_member's_sign": {"agree": 3, "disagree": 0}, "on_each_pair's_order": {"agree": 3, "disagree": 0}}, "RPBE against r²SCAN": {"on_each_member's_sign": {"agree": 3, "disagree": 0}, "on_each_pair's_order": {"agree": 3, "disagree": 0}, "mean_difference": 0.05, "mean_absolute_difference_as_percent_of_the_mean_size": 0.0, "mean_absolute_difference_in_changes_between_members_as_percent_of_their_mean_size": 2.6}, "PBEsol against r²SCAN": {"on_each_member's_sign": {"agree": 3, "disagree": 0}, "on_each_pair's_order": {"agree": 3, "disagree": 0}, "mean_difference": 0.207, "mean_absolute_difference_as_percent_of_the_mean_size": 0.1, "mean_absolute_difference_in_changes_between_members_as_percent_of_their_mean_size": 3.9}}}]}